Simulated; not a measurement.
{"formula": "CaYCuTe2S", "space_group": "Cmcm", "property": "electric field gradients and quadrupole couplings", "method": {"name": "r²SCAN", "program": "dft", "known_error": "In our tests on 74 crystals, 83 quadrupole couplings of various elements lay typically 10% from the measured ones, and within 25% four times in five, though small ones can be far off."}, "notes": ["The gradients are for atoms at rest. Vzz is the tensor's principal value of largest size. A coupling is the size of eQVzz/h, for the isotope's tabulated quadrupole moment Q (Stone, IAEA, INDC(NDS)-0833, 2021).", "Spin–orbit coupling is left out, which can move the gradients at and beside Te. In our tests it moved some heavy elements' by next to nothing, and Bi's in Bi₂Se₃ by over half.", "The remaining notes are on the crystal's structure and ground state.", "r²SCAN puts Cu's and Ag's filled d levels too high, so such a compound's gap is typically 0.6 to 1.1 eV too narrow, and can close.", "With spin–orbit coupling a gap in r²SCAN is usually too narrow, so it needn't be nearer the real one than the gap without."], "caution": "Some of these results are doubtful; see the notes after them.", "structure": {"cell": {"a": 4.145, "b": 13.995, "c": 10.439}, "sites": [["Ca", "4c", 0, 0.28, 0.25], ["Y", "4a", 0, 0, 0], ["Cu", "4c", 0, 0.518, 0.25], ["Te", "8f", 0, 0.3506, 0.5695], ["S", "4c", 0, 0.9287, 0.25]], "relaxed_in": "r²SCAN", "starting_structure": "a calculated one from the Open Quantum Materials Database"}, "values": {"sites": {"Ca": {"Vzz_1e21_V_per_m2": -0.66, "asymmetry": 0.9, "isotope": "43Ca", "quadrupole_coupling_size_MHz": 0.651, "highest_NQR_line_MHz": 0.127}, "Y": {"Vzz_1e21_V_per_m2": 0.9, "asymmetry": 0.73}, "Cu": {"Vzz_1e21_V_per_m2": -0.52, "asymmetry": 0.57, "Vzz_axis": "along a", "isotope": "63Cu", "quadrupole_coupling_size_MHz": 2.79, "highest_NQR_line_MHz": 1.47}, "Te": {"Vzz_1e21_V_per_m2": 13.8, "asymmetry": 0.54}, "S": {"Vzz_1e21_V_per_m2": 5.56, "asymmetry": 0.55, "isotope": "33S", "quadrupole_coupling_size_MHz": 9.34, "highest_NQR_line_MHz": 4.9}}}, "ground_state": {"method": "r²SCAN", "program": "dft", "energy_above_hull_meV_per_atom": 67, "magnetic_order": "none"}, "notes_on_the_results": {"notes": ["By Löwdin's projections, Cu's d orbitals hold 9.81 electrons, and dxy + dx²−y² − (dxz + dyz)/2 − dz² is 0.00, with z along the axis of Vzz. These counts move charge from anions to cations, so they compare only between sites with like neighbours, and to about 0.03 electron. A positive imbalance makes Vzz more positive, but uneven p orbitals, which aren't counted, often outweigh it.", "Where the asymmetry is near 1, Vzz's sign and axis say little."]}, "run_times": {"this_property": ["r²SCAN single point with electric field gradients (12 atoms, 144 k-points): 20 s on 4 vCPUs (AMD EPYC).", "r²SCAN single point (12 atoms, 144 k-points): 44 s on 4 vCPUs (AMD EPYC).", "Together these used 4.3 vCPU-minutes."]}}